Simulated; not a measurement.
{"series": "Guests put into the same voids of amorphous Ti₃₅Al₁₅N₅₀, in which only the guest changes", "guest": "Pt", "host": "amorphous Ti₃₅Al₁₅N₅₀", "what": "One extra Pt atom, put in turn into each cell's roomiest void and the roomiest that lies 4.5 Å or more from that, and the lowest way that was found out of the place in which it comes to rest. That can be the site of a host atom, which it has pushed away. These are single hops, often uphill or with neighbours moving too, and not a path across the film.", "method": "Plane-wave PAW DFT in our DFT code, in neutral cells at the host's own lattice, with a Gaussian smearing of 0.1 eV and no vibrational terms. r²SCAN relaxed the atoms to about 0.025 eV/Å, and ran climbing-image elastic bands to 0.06, at the one k-point (¼, ¼, ¼) and without the program's default test that a top has only one unstable direction. Its energies are single points with a search for lower electronic states, on a shifted 2×2×2 mesh, with a smooth cutoff centred on 570 eV, and are extrapolated to no smearing. PBEsol and RPBE have the same structures, scaled to the host's volume in that functional, with no relaxation or search of their own, so a very low barrier can come out negative. They start from r²SCAN's state, or for a foreign guest from V to Ni afresh, with a moment on it.", "search": "The learned potential PET-MAD-S 1.6 let the guest fall, up to six times, to any lower state that it found within 2 Å or behind a barrier under 0.3 eV. It then pulled it in up to 16 directions until it rested in a well 2 Å or more away, and relaxed up to six of those paths. r²SCAN ran up to four of the lowest. From r²SCAN's start, another learned potential then made bands to up to 32 points around the guest, and r²SCAN ran up to three of the lowest. Where r²SCAN met a lower start, both searches proposed again from there, for up to six rounds in all. r²SCAN's lowest band from the last start that moves the guest 1.8 Å or more is given, with any that ends in a well preferred. In 1 of the voids a like guest's result pointed to a much lower path or site, so its path, or its whole structure with this guest in its place, was tried too, with more rounds from any lower start. ", "definitions": "The solution energy is the cell's with the guest, less the host's and that of an atom of the guest's element. Where the host relaxed to a lower state once the guest was taken out, that state is the reference (host_settled_by_eV). The barrier is the path's top over its start, and the top over the element is the sum of those two. Any settling of the glass along the path counts in its top and end. Where the guest's resting place includes the chief moves of a still lower state, which the same cell reached once a guest was taken out in another run, that one is the reference (host_settled_in_another_run_by_eV). An element's reference is its crystal, relaxed in each functional: face-centred cubic Pt. A rate is (kT/h) exp(−barrier/kT), with that prefactor assumed, for a guest that is already at the start. It ignores the hop back, and so is no rate of diffusion. Neighbours lie within 0.45 Å of the sum of the two covalent radii. Charges and volumes are Bader's, and are null where the program warned of unstable basins at or beside the guest, and for Be, whose charges proved erratic. Moments are Hirshfeld's, and in a host that is otherwise no magnet a small one on the cell alone may be an artefact. atoms_near lists those within 3.6 Å of the guest, by their x, y and z from it in Å. band is at the one k-point, and gives each image's distance of the guest from its start in Å, and its energy in eV. Of the other bands, an unfinished one was usually stopped as too high, so its top is no saddle, and one to no well ends under 0.05 eV below its top. band's_warnings are the program's own codes. estimated_change_at_a_relaxed_volume_eV comes from the pressures and the bulk modulus, and isn't included in any value.", "lab_check": "This missed its check. It rests on three loose measurements of Cu's activation energy, with a mark of 25% on average. The last probably includes the energy of solution, and our mean top over the element is 58% under it. We found no value that we could use for amorphous Ta–N, Ta–Si–N, Ti–Si–N, W–N or a carbide. In 32 scored cases in metallic glasses the same barrier was on average 53% off, and too low in all. So these single hops' barriers and rates shouldn't be taken for those of long-range diffusion. No solution energy was checked.", "known_errors": "Sites differ, so in nitrides and carbides a case's mean solution energy has a standard error of about 0.24 eV (34% of its typical size), and its mean barrier one of 0.23 eV (18%). In other hosts those are 0.16 eV (26%) and 0.18 eV (16%). A missed path leaves a barrier too high, and a missed site leaves a solution energy too high and usually its barrier too low. A settling of the glass that no run exposed counts as binding, and leaves a solution energy too low. The later rounds of the search lowered the first round's top by over 0.1 eV in 161 of 791 voids. In 5% of hops the motion across the top is chiefly the host's, so the barrier of the guest's own step may differ. In 15 cases, a search twice as hard from another seed moved 90 solution energies by a mean of 0.24 eV (31% of their mean size): 22 down and 14 up by over 0.1 eV, and at worst by 2.0. It moved 88 barriers by a mean of 0.29 eV (22% of their mean size): 22 down and 24 up by over 0.1 eV, and at worst by 2.5. It moved those 15 cases' mean barriers by a mean of 0.16 eV (12% of their mean size). Going from the one k-point to the mesh moved 1309 barriers of voids and vacancies by a mean of 0.05 eV (5% of their mean size), and a 3×3×3 mesh then moved 16 voids' barriers by a mean of 0.02 eV (1% of their mean size). VASP's r²SCAN, on the same structures, differed from 23 barriers by a mean of 0.005 eV (0.5% of their mean size). The test of a top's order left 13 voids' barriers unchanged, 12 of them in metallic glasses. Three more, in trial cells of nitrides, gave no comparison, as the repeat found a lower start. No larger cell was tried.", "the_host": {"cells": "3 periodic cells with no surface, chosen from four or five for a low energy and no strong Bragg peak, though so small a cell can be partly ordered or demixed. Learned potentials quenched them from the melt (NEP89, under 1 GPa, at about 400 K/ps; PET-MAD-S 1.6 at about 200 K/ps), with springs to keep hot anions from pairing. The learned PET-MAD-S 1.6 annealed each briefly and kept whichever of 430 or more local disturbances, swaps of unlike atoms among them, lowered it, and r²SCAN relaxed it to about zero stress. Such a glass can still settle further, and a deposited film can be more porous, less pure or crystalline.", "atoms_in_a_cell": {"Al": 18, "N": 60, "Ti": 42}, "in_r²SCAN_without_spin": {"density_g_cm3": 4.16, "one_cell's_rough_bulk_modulus_GPa": 170, "states_at_the_Fermi_level_per_eV_and_atom": 0.29, "mean_Bader_charges_e": {"Al": 2.34, "N": -1.94, "Ti": 1.77}}}, "over_the_voids": {"solution_energy_eV": {"count": 6, "r²SCAN's_range": [-1.97, 1.42], "r²SCAN's_standard_error": 0.51, "methods'_agreement_beyond_0.05_eV": {"on_each_member's_sign": {"agree": 5, "disagree": 1}, "on_each_pair's_order": {"agree": 15, "disagree": 0}}}, "barrier_eV": {"count": 6, "r²SCAN's_range": [0.72], "r²SCAN's_standard_error": 0.56, "methods'_agreement_beyond_0.05_eV": {"on_each_member's_sign": {"agree": 6, "disagree": 0}, "on_each_pair's_order": {"agree": 12, "disagree": 3}}}, "top_over_the_element_eV": {"count": 6, "r²SCAN's_standard_error": 0.51, "methods'_agreement_beyond_0.05_eV": {"on_each_member's_sign": {"agree": 5, "disagree": 1}, "on_each_pair's_order": {"agree": 14, "disagree": 0, "too_close_to_tell": 1}}}}, "voids": [{"cell": 1, "barrier_eV": {"PBEsol": 1.38, "RPBE": 1.69}, "end_over_start_eV": {"PBEsol": 1.23, "RPBE": 1.43}, "log10_of_the_hop's_rate_per_s": {"100 °C": {"r²SCAN": -9.0, "PBEsol": -5.7, "RPBE": -9.9, "spread": 4.2}, "400 °C": {"r²SCAN": 1.0, "PBEsol": 2.8, "RPBE": 0.5, "spread": 2.3}}, "host_settled_in_another_run_by_eV": {"r²SCAN": 0.12}, "in_r²SCAN": {"start's_distance_from_the_void_Å": 1.5, "at_the_start": {"neighbours": {"Al": {"count": 2, "shortest_Å": 2.43, "mean_Å": 2.65}, "N": {"count": 1, "shortest_Å": 2.42, "mean_Å": 2.42}, "Ti": {"count": 4, "shortest_Å": 2.5, "mean_Å": 2.74}}, "charge_e": -1.42, "volume_Å³": 29.5, "moment_μB": 0.0, "cell's_moment_μB": 0.4}, "host_atoms_displaced_over_1_Å_at_the_start": {"Al": 1, "N": 1, "Ti": 1}, "rise_in_the_cell's_pressure_on_insertion_GPa": 2.24, "estimated_change_at_a_relaxed_volume_eV": {"solution_energy": -0.13, "barrier": 0.06}, "at_the_top": {"neighbours": {"Al": {"count": 2, "shortest_Å": 2.43, "mean_Å": 2.52}, "N": {"count": 1, "shortest_Å": 2.34, "mean_Å": 2.34}, "Ti": {"count": 5, "shortest_Å": 2.56, "mean_Å": 2.9}}, "charge_e": -1.8, "volume_Å³": 32.8, "moment_μB": 0.0, "cell's_moment_μB": 0.7}, "moving_most_across_the_top": "N, 3.3 Å from the guest", "at_the_end": {"neighbours": {"Al": {"count": 2, "shortest_Å": 2.4, "mean_Å": 2.44}, "N": {"count": 1, "shortest_Å": 2.33, "mean_Å": 2.33}, "Ti": {"count": 5, "shortest_Å": 2.65, "mean_Å": 2.92}}, "charge_e": -2.02, "volume_Å³": 34.6, "moment_μB": 0.0, "cell's_moment_μB": 0.9}, "jump_Å": 2.3, "neighbours_left_behind": 5, "other_atoms_that_moved_over_1_Å": ["N 2.2", "Ti 1.4"], "band": [[0.0, 0.0], [0.1, 0.19], [0.1, 0.42], [0.1, -0.03], [0.5, 0.27], [1.2, 0.83], [1.6, 0.89], [1.6, 0.76], [2.0, 1.14], [2.2, 1.52], [2.3, 1.23]], "band's_warnings": ["neb_end_point"], "other_bands'_tops_eV": ["1.82", "3.44 (unfinished)"], "proposed_paths_that_gave_no_band": 1, "moved_with_spin": false, "rise_in_the_cell's_pressure_from_start_to_top_GPa": -0.62}}, {"cell": 1, "solution_energy_eV": {"r²SCAN": -0.11, "PBEsol": -0.08, "RPBE": 0.07}, "barrier_eV": {"r²SCAN": 1.8, "PBEsol": 1.64, "RPBE": 1.6}, "top_over_the_element_eV": {"r²SCAN": 1.68, "PBEsol": 1.57, "RPBE": 1.66}, "end_over_start_eV": {"r²SCAN": 0.85, "PBEsol": 0.85, "RPBE": 0.76}, "log10_of_the_hop's_rate_per_s": {"100 °C": {"r²SCAN": -11.4, "PBEsol": -9.3, "RPBE": -8.7, "spread": 2.7}, "400 °C": {"r²SCAN": -0.3, "PBEsol": 0.8, "RPBE": 1.2, "spread": 1.5}}, "in_r²SCAN": {"start's_distance_from_the_void_Å": 0.4, "at_the_start": {"neighbours": {"Al": {"count": 5, "shortest_Å": 2.31, "mean_Å": 2.64}, "N": {"count": 1, "shortest_Å": 2.19, "mean_Å": 2.19}, "Ti": {"count": 1, "shortest_Å": 2.66, "mean_Å": 2.66}}, "charge_e": -1.76, "volume_Å³": 27.9, "moment_μB": 0.0, "cell's_moment_μB": 0.9, "atoms_near": "N 1.39 0.02 1.69; Al -0.47 2.13 -0.76; Al 0.33 0.21 -2.45; Al -2.30 -0.47 -0.89; N -1.53 -2.07 -0.20; Ti 2.56 -0.51 -0.48; Al 0.75 1.64 2.28; Al -1.15 -2.14 1.72; N -1.06 1.97 2.03; N 2.28 0.30 -2.30; N -0.71 1.79 -2.66; N 2.65 -2.17 0.61; N -3.48 0.03 0.44; N -1.34 -0.95 3.11; Ti -2.84 1.89 0.97; N -2.30 2.63 -0.67; N 3.40 1.05 0.37; Ti 0.86 -1.05 3.33"}, "host_atoms_displaced_over_1_Å_at_the_start": {"N": 1}, "rise_in_the_cell's_pressure_on_insertion_GPa": 0.95, "estimated_change_at_a_relaxed_volume_eV": {"solution_energy": -0.05, "barrier": -0.04}, "at_the_top": {"neighbours": {"Al": {"count": 2, "shortest_Å": 2.39, "mean_Å": 2.67}, "N": {"count": 1, "shortest_Å": 2.45, "mean_Å": 2.45}, "Ti": {"count": 5, "shortest_Å": 2.42, "mean_Å": 2.91}}, "charge_e": -1.37, "volume_Å³": 25.9, "moment_μB": 0.0}, "moving_most_across_the_top": "the guest", "at_the_end": {"neighbours": {"Al": {"count": 2, "shortest_Å": 2.44, "mean_Å": 2.46}, "N": {"count": 1, "shortest_Å": 2.34, "mean_Å": 2.34}, "Ti": {"count": 5, "shortest_Å": 2.49, "mean_Å": 2.65}}, "charge_e": -1.77, "volume_Å³": 26.1, "moment_μB": 0.0}, "jump_Å": 2.98, "neighbours_left_behind": 5, "other_atoms_that_moved_over_1_Å": [], "band": [[0.0, 0.0], [0.3, 0.12], [0.7, 0.33], [1.2, 0.66], [1.6, 1.35], [2.0, 1.82], [2.5, 1.36], [2.8, 1.02], [3.0, 0.87]], "other_bands'_tops_eV": ["1.82"], "moved_with_spin": false, "rise_in_the_cell's_pressure_from_start_to_top_GPa": 0.44}}, {"cell": 2, "doubts": ["Some of these results are doubtful; see the notes after them."], "solution_energy_eV": {"r²SCAN": 1.42, "PBEsol": 1.64, "RPBE": 1.58}, "barrier_eV": {"r²SCAN": 0.72, "RPBE": 0.6}, "top_over_the_element_eV": {"r²SCAN": 2.14, "PBEsol": 2.51, "RPBE": 2.18}, "end_over_start_eV": {"r²SCAN": -0.23, "PBEsol": -0.2, "RPBE": -0.29}, "log10_of_the_hop's_rate_per_s": {"100 °C": {"r²SCAN": 3.1, "PBEsol": 1.1, "RPBE": 4.8, "spread": 3.7}, "400 °C": {"r²SCAN": 7.7, "PBEsol": 6.6, "RPBE": 8.6, "spread": 2.0}}, "in_r²SCAN": {"start's_distance_from_the_void_Å": 0.9, "at_the_start": {"neighbours": {"Al": {"count": 1, "shortest_Å": 2.34, "mean_Å": 2.34}, "N": {"count": 1, "shortest_Å": 2.43, "mean_Å": 2.43}, "Ti": {"count": 6, "shortest_Å": 2.4, "mean_Å": 2.86}}, "charge_e": -1.46, "volume_Å³": 26.0, "moment_μB": 0.0, "atoms_near": "Al -0.97 -1.70 1.28; Ti 2.30 0.47 -0.50; N -1.35 1.99 0.30; Ti 0.42 2.18 1.41; Ti -1.47 -1.59 -1.79; N -2.74 -0.36 -0.97; Ti 0.95 -2.72 -0.57; N -1.05 -2.74 -0.29; Ti 1.22 -0.92 -2.56; N 1.40 2.75 -0.20; Al -0.38 2.95 -0.97; N 1.87 0.99 -2.33; N 2.67 -1.46 -0.89; N -2.41 -0.84 2.11; Ti -3.16 0.99 0.70; Al -2.54 1.35 -1.82; Ti 2.47 0.30 2.41; N -0.52 -0.71 -3.41"}, "host_atoms_displaced_over_1_Å_at_the_start": {"N": 2}, "rise_in_the_cell's_pressure_on_insertion_GPa": 1.48, "estimated_change_at_a_relaxed_volume_eV": {"solution_energy": -0.06, "barrier": -0.18}, "at_the_top": {"neighbours": {"Al": {"count": 2, "shortest_Å": 2.36, "mean_Å": 2.59}, "N": {"count": 2, "shortest_Å": 2.21, "mean_Å": 2.29}, "Ti": {"count": 5, "shortest_Å": 2.45, "mean_Å": 2.76}}, "charge_e": -1.69, "volume_Å³": 27.3, "moment_μB": 0.0, "cell's_moment_μB": 0.9}, "moving_most_across_the_top": "N, 5.0 Å from the guest", "at_the_end": {"neighbours": {"Al": {"count": 3, "shortest_Å": 2.38, "mean_Å": 2.53}, "N": {"count": 1, "shortest_Å": 2.18, "mean_Å": 2.18}, "Ti": {"count": 5, "shortest_Å": 2.5, "mean_Å": 2.77}}, "charge_e": -2.46, "volume_Å³": 30.4, "moment_μB": 0.0}, "jump_Å": 2.0, "neighbours_left_behind": 4, "other_atoms_that_moved_over_1_Å": ["N 1.9", "N 1.4"], "band": [[0.0, 0.0], [0.2, 0.18], [0.8, 0.55], [1.4, 0.33], [1.7, 0.2], [1.8, 0.38], [1.9, 0.41], [2.0, 0.69], [2.1, 0.52], [2.1, -0.12], [2.0, -0.25]], "other_bands'_tops_eV": ["1.20", "1.20", "1.20 (unfinished)", "1.88 (unfinished)", "2.14 (unfinished)"], "moved_with_spin": false, "rise_in_the_cell's_pressure_from_start_to_top_GPa": 1.58}, "notes_on_the_results": {"doubts": ["The motion across the top is chiefly that of other atoms, so the barrier of the hopping atom's own step may differ."]}}, {"cell": 2, "took_the_site_of_a_host_atom": "N", "solution_energy_eV": {"PBEsol": -1.33, "RPBE": -1.14}, "barrier_eV": {"PBEsol": 4.47, "RPBE": 4.14}, "top_over_the_element_eV": {"PBEsol": 3.14, "RPBE": 3.0}, "end_over_start_eV": {"PBEsol": 3.6, "RPBE": 3.44}, "log10_of_the_hop's_rate_per_s": {"100 °C": {"r²SCAN": -50.5, "PBEsol": -47.5, "RPBE": -43.0, "spread": 7.5}, "400 °C": {"r²SCAN": -22.0, "PBEsol": -20.3, "RPBE": -17.8, "spread": 4.2}}, "host_settled_in_another_run_by_eV": {"r²SCAN": 0.29}, "in_r²SCAN": {"start's_distance_from_the_void_Å": 2.6, "at_the_start": {"neighbours": {"Al": {"count": 3, "shortest_Å": 2.37, "mean_Å": 2.47}, "N": {"count": 1, "shortest_Å": 2.51, "mean_Å": 2.51}, "Ti": {"count": 4, "shortest_Å": 2.67, "mean_Å": 2.82}}, "charge_e": -2.96, "volume_Å³": 34.1, "moment_μB": 0.0}, "host_atoms_displaced_over_1_Å_at_the_start": {"Al": 1, "N": 7, "Ti": 2}, "rise_in_the_cell's_pressure_on_insertion_GPa": 1.32, "estimated_change_at_a_relaxed_volume_eV": {"solution_energy": -0.06, "barrier": -0.14}, "at_the_top": {"neighbours": {"Al": {"count": 3, "shortest_Å": 2.36, "mean_Å": 2.37}, "N": {"count": 1, "shortest_Å": 2.5, "mean_Å": 2.5}, "Ti": {"count": 2, "shortest_Å": 3.16, "mean_Å": 3.28}}, "charge_e": -1.76, "volume_Å³": 31.3, "moment_μB": 0.0, "cell's_moment_μB": 0.5, "atoms_near": "Al -0.30 -1.16 2.04; Al -1.45 1.13 -1.50; Al 2.05 -0.53 -1.07; N 0.04 2.09 1.38; N 2.34 1.25 -0.76; N 0.98 -0.02 2.83; Ti 1.00 -3.00 -0.09; N -0.22 2.78 -1.59; N 2.66 -1.85 0.20; N -3.06 1.08 -0.49; Ti 1.82 1.74 2.29; N -2.03 -0.49 2.69; Al -0.12 3.42 0.15; Al 1.59 2.43 -1.92"}, "moving_most_across_the_top": "the guest", "at_the_end": {"neighbours": {"Al": {"count": 5, "shortest_Å": 2.34, "mean_Å": 2.54}, "N": {"count": 2, "shortest_Å": 2.25, "mean_Å": 2.31}, "Ti": {"count": 1, "shortest_Å": 3.18, "mean_Å": 3.18}}, "charge_e": -1.74, "volume_Å³": 28.8, "moment_μB": 0.0}, "jump_Å": 2.23, "neighbours_left_behind": 5, "other_atoms_that_moved_over_1_Å": [], "band": [[0.0, 0.0], [0.0, 0.8], [0.2, 1.69], [0.8, 3.18], [1.6, 4.6], [2.0, 4.43], [2.2, 3.9]], "other_bands'_tops_eV": ["5.50", "5.58", "5.87 (unfinished)", "6.09 (unfinished)"], "proposed_paths_that_gave_no_band": 1, "moved_with_spin": false, "rise_in_the_cell's_pressure_from_start_to_top_GPa": 1.27}}, {"cell": 3, "took_the_site_of_a_host_atom": "N", "solution_energy_eV": {"r²SCAN": -1.02, "PBEsol": -0.8, "RPBE": -0.87}, "barrier_eV": {"r²SCAN": 2.57, "PBEsol": 2.28, "RPBE": 2.47}, "top_over_the_element_eV": {"r²SCAN": 1.55, "PBEsol": 1.47, "RPBE": 1.6}, "end_over_start_eV": {"r²SCAN": 2.28, "PBEsol": 2.13, "RPBE": 2.01}, "log10_of_the_hop's_rate_per_s": {"100 °C": {"r²SCAN": -21.8, "PBEsol": -17.9, "RPBE": -20.5, "spread": 3.9}, "400 °C": {"r²SCAN": -6.1, "PBEsol": -3.9, "RPBE": -5.4, "spread": 2.2}}, "in_r²SCAN": {"start's_distance_from_the_void_Å": 1.9, "at_the_start": {"neighbours": {"Al": {"count": 1, "shortest_Å": 2.4, "mean_Å": 2.4}, "Ti": {"count": 6, "shortest_Å": 2.5, "mean_Å": 2.83}}, "charge_e": -1.9, "volume_Å³": 29.5, "moment_μB": 0.0, "cell's_moment_μB": 1.7}, "host_atoms_displaced_over_1_Å_at_the_start": {"N": 2}, "rise_in_the_cell's_pressure_on_insertion_GPa": 1.83, "estimated_change_at_a_relaxed_volume_eV": {"solution_energy": -0.09, "barrier": 0.0}, "at_the_top": {"neighbours": {"Al": {"count": 1, "shortest_Å": 2.55, "mean_Å": 2.55}, "N": {"count": 1, "shortest_Å": 2.23, "mean_Å": 2.23}, "Ti": {"count": 5, "shortest_Å": 2.37, "mean_Å": 2.62}}, "charge_e": -1.55, "volume_Å³": 26.8, "moment_μB": 0.0, "cell's_moment_μB": 0.6, "atoms_near": "N -1.56 1.54 0.39; Ti 1.00 -1.14 1.82; Ti 0.39 -0.29 -2.40; Al 2.14 1.33 -0.35; Ti -2.60 0.17 -0.62; Ti 0.35 2.33 1.47; Ti -0.41 -2.67 -0.79; N -1.59 0.45 -2.38; N -0.39 0.95 2.75; N 0.96 2.90 -0.32; Al -2.14 0.95 2.03; N 0.42 -2.89 1.23; N 1.91 1.24 -2.24; N -2.93 -1.49 0.22; N -0.42 -2.05 -2.86"}, "moving_most_across_the_top": "Ti, 2.4 Å from the guest", "at_the_end": {"neighbours": {"Al": {"count": 1, "shortest_Å": 2.85, "mean_Å": 2.85}, "N": {"count": 1, "shortest_Å": 2.13, "mean_Å": 2.13}, "Ti": {"count": 6, "shortest_Å": 2.46, "mean_Å": 2.65}}, "charge_e": -1.29, "volume_Å³": 23.8, "moment_μB": 0.0, "cell's_moment_μB": 0.5}, "jump_Å": 3.5, "neighbours_left_behind": 5, "other_atoms_that_moved_over_1_Å": ["N 2.8", "Ti 1.5", "N 1.3"], "band": [[0.0, 0.0], [0.5, 1.52], [0.6, 1.09], [1.3, 1.23], [1.5, 0.94], [2.0, 1.8], [2.7, 2.57], [2.1, 2.03], [2.4, 2.03], [3.4, 2.27], [3.5, 2.16]], "band's_warnings": ["neb_end_point"], "other_bands'_tops_eV": ["3.61", "3.61 (unfinished)", "5.44 (unfinished)", "4.05 (unfinished)"], "moved_with_spin": false, "rise_in_the_cell's_pressure_from_start_to_top_GPa": 0.03}}, {"cell": 3, "doubts": ["Some of these results are doubtful; see the notes after them."], "solution_energy_eV": {"r²SCAN": -1.97, "PBEsol": -1.75, "RPBE": -1.77}, "end_over_start_eV": {"PBEsol": 1.09, "RPBE": 0.77}, "log10_of_the_hop's_rate_per_s": {"100 °C": {"r²SCAN": -7.6, "PBEsol": -13.2, "RPBE": -4.5, "spread": 8.7}, "400 °C": {"r²SCAN": 1.8, "PBEsol": -1.3, "RPBE": 3.5, "spread": 4.8}}, "host_settled_by_eV": {"r²SCAN": 1.85}, "in_r²SCAN": {"start's_distance_from_the_void_Å": 3.6, "at_the_start": {"neighbours": {"Al": {"count": 1, "shortest_Å": 2.55, "mean_Å": 2.55}, "Ti": {"count": 5, "shortest_Å": 2.43, "mean_Å": 2.59}}, "charge_e": -2.15, "volume_Å³": 30.7, "moment_μB": 0.0, "cell's_moment_μB": 0.8}, "host_atoms_displaced_over_1_Å_at_the_start": {"Al": 3, "N": 19, "Ti": 16}, "rise_in_the_cell's_pressure_on_insertion_GPa": 1.64, "estimated_change_at_a_relaxed_volume_eV": {"solution_energy": 0.18, "barrier": 0.04}, "at_the_top": {"neighbours": {"Al": {"count": 2, "shortest_Å": 2.39, "mean_Å": 2.49}, "Ti": {"count": 6, "shortest_Å": 2.35, "mean_Å": 2.75}}, "charge_e": -2.43, "volume_Å³": 29.8, "moment_μB": 0.0, "cell's_moment_μB": 1.0}, "moving_most_across_the_top": "Ti, 2.4 Å from the guest", "at_the_end": {"neighbours": {"Al": {"count": 2, "shortest_Å": 2.51, "mean_Å": 2.52}, "N": {"count": 1, "shortest_Å": 2.11, "mean_Å": 2.11}, "Ti": {"count": 6, "shortest_Å": 2.57, "mean_Å": 2.92}}, "charge_e": -2.16, "volume_Å³": 30.6, "moment_μB": 0.0, "cell's_moment_μB": 0.5}, "jump_Å": 1.95, "neighbours_left_behind": 2, "other_atoms_that_moved_over_1_Å": ["N 2.4", "Ti 2.4", "N 1.1"], "band": [[0.0, 0.0], [0.5, 0.68], [0.7, 1.33], [1.7, 1.22], [1.8, 1.19], [2.0, 1.48], [1.9, 1.12], [1.9, 1.33], [2.2, 1.52], [2.1, 1.07], [1.9, 0.91]], "band's_warnings": ["neb_end_point"], "other_bands'_tops_eV": ["3.22", "1.15 (to no well)"], "moved_with_spin": false, "rise_in_the_cell's_pressure_from_start_to_top_GPa": 1.9}, "notes_on_the_results": {"doubts": ["The host settled by 1.9 eV around this guest, so its cell is no longer quite the one that other guests met."]}}], "run_times": ["a search for paths on the learned potential PET-MAD-S 1.6 (121 atoms): 8,166 s on 16 vCPUs (AMD EPYC).", "r²SCAN relaxations and elastic bands in our DFT code, for a guest in a void, 22 runs (121 atoms): 15 to 147 s each on one H100.", "searches for saddles and their ends with a learned potential, and not DFT, 10 runs (121 atoms): 23 to 119 s each on one shared H100.", "a search for paths on the learned potential PET-MAD-S 1.6, 5 runs (121 atoms): 1,247 to 2,544 s each on 4 vCPUs (AMD EPYC, Intel Xeon).", "searches for lower electronic states, and single points in r²SCAN, PBEsol and RPBE, in our DFT code, 7 runs (120 to 121 atoms): 63 to 198 s each on one H100.", "r²SCAN relaxation of an element's crystal in our DFT code (1 atoms): 10 s on 8 vCPUs (AMD EPYC).", "PBEsol relaxation of an element's crystal in our DFT code (1 atoms): 7 s on 8 vCPUs (AMD EPYC).", "RPBE relaxation of an element's crystal in our DFT code (1 atoms): 7 s on 8 vCPUs (AMD EPYC).", "searches for lower electronic states, and single points in r²SCAN, PBEsol and RPBE, in our DFT code, 3 runs (120 atoms): 1,274 to 2,719 s each on 16 vCPUs (AMD EPYC)."]}